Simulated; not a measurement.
{"formula": "K2Mn(OH)6", "space_group": "R-3", "property": "relaxed structure and formation energy", "method": {"name": "r²SCAN+U (U = 1.7 eV on Mn)", "program": "dft", "known_error": "On oxides and halides with a U in our tests, it missed measured formation enthalpies by 0.03 eV per atom and volumes by 1% on average. Its competing phases and elements may have used any of our builds. Put on one zero, their energies agreed within 0.13 meV per atom in nine of ten, but about one magnetic run in fifty ended in another state."}, "notes": ["A learned potential took the relaxation's first steps, and DFT finished it. No distortion of lower symmetry was looked for, except any that an order of spins or orbitals brings, so the crystal may be unstable against one.", "The hull is built from a list of measured and predicted phases of these elements, in the same method. Most of those were relaxed by a learned potential and then loosely by DFT, which in a few left the potential's cell as it was.", "The energies of the metals with a U, and of O₂, F₂ and Cl₂, each have a shift that is fitted to measured formation enthalpies.", "The formation energy leaves out zero-point energy, which matters with so much hydrogen.", "The formation energy is relative to bcc K, Mn's fitted energy, O₂'s fitted energy and H₂ molecules.", "Our list of phases has no other structure of this formula, so none was compared.", "Its gap is called direct or indirect in the zone of the magnetic cell, which is twice as large as the crystal's primitive cell and folds its bands.", "In our tests on oxides, the gap in r²SCAN with a U missed measured ones by 0.5 eV on average, and was about as often too wide as too narrow.", "r²SCAN+U can choose the wrong magnetic order, or give one to a crystal that really has none."], "structure": {"cell": {"a": 6.353, "c": 12.38}, "sites": [["K", "6c", 0, 0, 0.2885], ["Mn", "3a", 0, 0, 0], ["O", "18f", 0.0556, 0.4699, 0.7554], ["H", "18f", 0.0229, 0.5784, 0.7988]], "relaxed_in": "r²SCAN+U (U = 1.7 eV on Mn)", "before_relaxation": {"source": "a calculated one from the Open Quantum Materials Database", "space_group": "R-3", "cell": {"a": 6.308, "c": 12.035}, "sites": [["K", "6c", 0, 0, 0.2922], ["Mn", "3a", 0, 0, 0], ["O", "18f", 0.0513, 0.4702, 0.7596], ["H", "18f", 0.0189, 0.5832, 0.8045]]}}, "values": {"formation_energy_eV_per_atom": -1.479, "energy_above_hull_meV_per_atom": 0, "band_gap_eV": 3.3, "gap_is_direct": false, "least_direct_gap_eV": 3.33, "density_g_per_cm3": 2.71, "volume_Å3_per_atom": 9.62, "magnetic_order": "antiferromagnetic", "kind_of_order_is_decided_in_this_method": true, "net_moment_μB_per_formula_unit": 0.0, "dimensions_of_bonding": 3, "is_polar": false, "nearest_neighbours_Å": {"O–H": 0.97, "Mn–O": 1.92, "K–O": 2.73}, "neighbours": {"K": "9 O (3 at 2.73, 3 at 2.88 and 3 at 2.93 Å)", "Mn": "6 O at 1.92 Å [MnO₆ octahedron]", "O": "1 H at 0.97 Å, 1 Mn at 1.92 Å and 3 K (1 at 2.73, 1 at 2.88 and 1 at 2.93 Å)", "H": "1 O at 0.97 Å, facing 1 O at 1.95 Å (O–H···O 165°)"}, "shortest_distances_of_other_pairs_Å": {"K–Mn": 3.57, "K–K": 3.83}, "lowest_mixture_of_other_formulas": [{"formula": "KOH·2H2O", "space_group": "Fdd2", "share_of_atoms": 0.6, "formation_energy_eV_per_atom": -1.271, "structure_is_from": "the Materials Project"}, {"formula": "K2Mn3O7", "space_group": "P-1", "share_of_atoms": 0.267, "formation_energy_eV_per_atom": -1.939, "structure_is_by_analogy": true}, {"formula": "KOH·H2O", "space_group": "P2_1/c", "share_of_atoms": 0.133, "formation_energy_eV_per_atom": -1.351, "structure_is_from": "the Materials Project"}], "energy_above_that_mixture_meV_per_atom": -19}, "notes_on_the_results": {"notes": ["The relaxed crystal is itself among the listed phases, one from OQMD.", "Occupations of the d shells' natural orbitals, out of 1 for each spin, with U = 1.7 eV on Mn: Mn, majority 0.99 × 3, 0.48 × 2 and minority 0.32 × 2, 0.12, 0.10 × 2."]}, "run_times": {"relaxation_and_ground_state": ["The learned potential PET-OMat, first guess at the structure, which DFT may not use (15 atoms): 9 s on 4 vCPUs (Intel Xeon).", "r²SCAN+U single point, 4 runs (spin-polarised): from 4 s (15 atoms, 50 k-points, light settings) to 9 s (30 atoms, 25 k-points, light settings) on 4 vCPUs (AMD EPYC), summing to 29 s.", "r²SCAN+U single point, 5 runs (spin-polarised): from 5 s (30 atoms, 32 k-points, light settings) to 9 s (30 atoms, 200 k-points) on 16 vCPUs, summing to 36 s.", "r²SCAN+U relaxation (15 atoms, 4×4×4 k-mesh, spin-polarised, 8 steps): 8 s on 16 vCPUs (AMD EPYC).", "r²SCAN+U single point (15 atoms, 50 k-points, light settings): 4 s on 4 vCPUs (AMD EPYC).", "r²SCAN+U single point with band energies, 3 runs (30 atoms, 200 k-points, spin-polarised): from 8 s (bands at 15 k-points) to 15 s (bands at 50 k-points) on 16 vCPUs (AMD EPYC), summing to 35 s.", "Together these used 24 vCPU-minutes."]}}